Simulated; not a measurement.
{"formula": "Ba2CrS3", "space_group": "Pnma", "property": "orbital make-up of the electronic states", "method": {"name": "r²SCAN+rVV10, with Löwdin's projections of the states", "program": "our DFT code", "known_error": "In our tests on 61 crystals, our DFT code and VASP agreed within 0.05 eV on a centre and 1 point on a share nine times in ten, but another choice of orbitals often changes a share by 10 to 60% of itself, and typically moves a centre by 0.1 eV, or by 0.3 for an early metal's d and 0.7 for a metal's p."}, "notes": ["Our DFT code projects the states on free atoms' orbitals, made orthogonal by Löwdin's method, and our own script averages over energy, so counts and shares are approximate.", "A shell's centre is the mean energy of the middle 80% of its filled states, over all its element's atoms, and its marks are the means around their 10% and 90% points. Its count includes its share of the bonds, so a formally empty shell has one too.", "Energies are from the Fermi level, and states are counted down to −17 eV. A shell may have gaps between its marks, so its centre is a mean and needn't be a level. Weight in a distant band can pull a mark far out, and the centre too.", "Densities of states are of both spins, and are converged to about 5%, except beside narrow peaks and in dips. Those at the Fermi level are averaged over about 0.1 eV, so beside a steep edge they take in its tail.", "The rest of the states lies in shells that aren't named, such as most elements' outer s, or in no orbital, as between the atoms. Most metals' empty p shells aren't projected on, so their neighbours' counts and shares take in part of that weight.", "The empty d shell of Ba is projected on for the shares, and not for the counts.", "The d shell of Ba is wide enough to take in part of the neighbours' states, so its weight at the Fermi level can be too high.", "These states are calculated without spin–orbit coupling, which would split Ba 5p.", "The remaining notes are on the crystal's structure and ground state.", "Without a U, r²SCAN+rVV10 can turn an insulating sulfide or selenide with moments into a metal, as r²SCAN did GaV₄S₈ in our tests, though most such metals had no gap in HSE06 either.", "r²SCAN+rVV10 can give a metal moments that are too large, or that the real one lacks, and can choose the wrong order.", "r²SCAN puts the magnetic metals Cr, Fe and Co too low in energy beside many of their compounds, so this crystal's energy above the hull may be too high."], "caution": "The crystal's structure or ground state is in some doubt; see the notes after the results.", "structure": {"cell": {"a": 8.643, "b": 4.4, "c": 16.87}, "sites": [["Ba", "4c", 0.0923, 0.25, 0.2108], ["Ba", "4c", 0.2408, 0.25, 0.955], ["Cr", "4c", 0.121, 0.25, 0.6318], ["S", "4c", 0.1713, 0.25, 0.7708], ["S", "4c", 0.3681, 0.25, 0.5688], ["S", "4c", 0.4798, 0.25, 0.1051]], "relaxed_in": "r²SCAN+rVV10", "starting_structure": "a guess, made by putting other elements into another crystal's structure, and relaxing or resizing it with learned potentials"}, "values": {"filled_shells": {"Ba 5p": {"electrons_per_atom": 6.0, "centre_eV": -13.28, "lower_mark_eV": -14.2, "upper_mark_eV": -12.1}, "Cr 3d": {"electrons_per_atom": 4.8, "centre_eV": -2.1, "lower_mark_eV": -4.5, "upper_mark_eV": -0.3}, "S 3p": {"electrons_per_atom": 5.2, "centre_eV": -3.16, "lower_mark_eV": -4.4, "upper_mark_eV": -1.9}}, "states_at_the_fermi_level_per_eV_per_atom": 0.41, "mean_states_per_eV_per_atom_in_ranges_from_the_fermi_level": {"−1.5 to 0 eV": 0.44, "−0.3 to 0 eV": 0.47, "0 to 0.3 eV": 0.3, "0 to 1.5 eV": 0.12}, "shares_at_the_fermi_level_percent": {"Cr 3d": 56, "S 3p": 31, "Ba 5d": 8, "the rest": 6}, "states_at_the_fermi_level_per_eV_per_atom_of_its_element": {"Ba 5d": 0.094, "Cr 3d": 1.38, "S 3p": 0.25}}, "ground_state": {"method": "r²SCAN+rVV10", "program": "our DFT code", "energy_above_hull_meV_per_atom": 60, "magnetic_order": "antiferromagnetic", "kind_of_order_is_decided_in_this_method": false}, "notes_on_the_results": {"notes": ["Within 1.5 eV of the Fermi level the density of states, per eV and atom and averaged over about 0.1 eV, is highest (0.90) at −1.25 eV. It stays above half of that from −1.43 to −1.02 eV. Unaveraged, it is under 0.002, as in a gap or a very light band, from about +0.69 to +1.19 eV.", "The remaining notes are on the crystal's structure and ground state.", "The magnetic order is undecided, since the lowest states are too close to rank with confidence."]}, "run_times": {"this_property": ["Our DFT code, r²SCAN+rVV10 single point with density of states, 2 runs (24 atoms, 96 k-points, 480-point k-mesh for the density of states, spin-polarised): 4.2 to 4.3 min each on 16 vCPUs (AMD EPYC).", "Of these, the runs added for the analysis of the shells (methods run: r²SCAN+rVV10) used 68 vCPU-minutes.", "Of these, the runs added for the analysis of the Fermi level (methods run: r²SCAN+rVV10) used 69 vCPU-minutes.", "A calculation may also rest on runs that weren't added for it."]}}